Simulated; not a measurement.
{"formula": "Ca2Au3Bi", "space_group": "P6/mmm", "property": "relaxed structure and formation energy", "method": {"name": "r²SCAN", "program": "our DFT code", "known_error": "On alloys and other crystals with few anions or none in our tests, it missed measured formation enthalpies by 0.05 eV per atom and volumes by 1.5% on average. Its competing phases and elements may have used any of our builds. Put on one zero, their energies agreed within 0.13 meV per atom in nine of ten, but about one magnetic run in fifty ended in another state."}, "notes": ["A learned potential took the relaxation's first steps, and DFT finished it. No distortion of lower symmetry was looked for, except any that an order of spins or orbitals brings, so the crystal may be unstable against one.", "The values with spin–orbit coupling rest on a further run, with no atom moved. All the others leave it out. In our tests on six compounds, our DFT code and VASP differed by 0.01 eV per atom on average in the coupling's effect on the formation energy.", "The hull is built from a list of measured and predicted phases of these elements, in the same method. Most of those were relaxed by a learned potential and then loosely by DFT, which in a few left the potential's cell as it was.", "In our tests the cohesive energies of 22 transition metals missed by 0.4 eV per atom on average, and a compound carries its elements' errors in proportion.", "A label such as Ca1 counts that element's sites, in the structure's order.", "The formation energy is relative to fcc Ca, fcc Au and rhombohedral Bi.", "Our list of phases has no other structure of this formula, so none was compared."], "structure": {"cell": {"a": 9.681, "c": 3.562}, "sites": [["Ca", "1a", 0, 0, 0], ["Ca", "3f", 0.5, 0, 0], ["Au", "6m", 0.1624, 0.3248, 0.5], ["Bi", "2d", "1/3", "2/3", 0.5]], "relaxed_in": "r²SCAN", "before_relaxation": {"source": "a calculated one from the Alexandria database", "space_group": "P6/mmm", "cell": {"a": 9.819, "c": 3.524}, "sites": [["Ca", "1a", 0, 0, 0], ["Ca", "3f", 0.5, 0, 0], ["Au", "6m", 0.1628, 0.3256, 0.5], ["Bi", "2d", "1/3", "2/3", 0.5]]}}, "values": {"formation_energy_eV_per_atom": -0.689, "energy_above_hull_meV_per_atom": 99, "cohesive_energy_eV_per_atom": 3.47, "band_gap_eV": 0.0, "states_at_fermi_level_per_eV_per_atom": null, "unenhanced_sommerfeld_coefficient_mJ_per_K2_per_mol_of_atoms": null, "density_g_per_cm3": 10.11, "volume_Å3_per_atom": 24.1, "magnetic_order": "none", "formation_energy_with_spin_orbit_eV_per_atom": -0.677, "band_gap_with_spin_orbit_eV": 0.0, "states_at_fermi_level_with_spin_orbit_per_eV_per_atom": null, "dimensions_of_bonding": 3, "is_polar": false, "nearest_neighbours_Å": {"Au–Au": 2.72, "Au–Bi": 2.87, "Ca–Au": 3.25, "Ca–Bi": 3.31}, "neighbours": {"Ca1": "12 Au at 3.25 Å and 2 Ca at 3.56 Å", "Ca2": "4 Bi at 3.31 Å, 8 Au at 3.35 Å and 2 Ca at 3.56 Å", "Au": "2 Au at 2.72 Å, 1 Bi at 2.87 Å and 6 Ca (2 at 3.25 and 4 at 3.35 Å)", "Bi": "3 Au at 2.87 Å and 6 Ca at 3.31 Å"}, "shortest_distances_of_other_pairs_Å": {"Bi–Bi": 3.56}, "lowest_mixture_of_other_formulas": [{"formula": "CaAu2", "space_group": "Imma", "share_of_atoms": 0.5, "formation_energy_eV_per_atom": -0.763, "structure_is_from": "the Materials Project"}, {"formula": "CaAuBi", "space_group": "F-43m", "share_of_atoms": 0.5, "formation_energy_eV_per_atom": -0.813, "structure_is_from": "the Materials Project"}], "energy_above_that_mixture_meV_per_atom": 99}, "notes_on_the_results": {"notes": ["No lower state came from starting with parallel or opposed spins.", "No value is given for the states at the Fermi level or the Sommerfeld coefficient, since the k-mesh may be too coarse for them."]}, "run_times": {"relaxation_and_ground_state": ["The learned potential PET-MAD, first guess at the structure, which DFT may not use (12 atoms): 12 s on 4 vCPUs (AMD EPYC).", "Our DFT code, r²SCAN single point, 6 runs (12 atoms): from 19 s (160 k-points, light settings) to 39 s (160 k-points, spin-polarised, light settings) on 4 vCPUs (Intel Xeon), summing to 3.4 min.", "Our DFT code, r²SCAN single point, 3 runs (spin-polarised, light settings): from 20 s (12 atoms, 160 k-points) to 30 s (24 atoms, 80 k-points) on 16 vCPUs (Intel Xeon), summing to 77 s.", "Our DFT code, r²SCAN relaxation, 2 runs (12 atoms): 15 s (176 k-points, 4 steps) and 26 s (350 k-points, 6 steps) on 16 vCPUs (Intel Xeon).", "Our DFT code, r²SCAN single point with band energies (12 atoms, 176 k-points, bands at 100 k-points): 30 s on 16 vCPUs (Intel Xeon).", "Our DFT code, r²SCAN single point with density of states (12 atoms, 72 k-points, 576-point k-mesh for the density of states): 34 s on 4 vCPUs (Intel Xeon).", "Our DFT code, r²SCAN+SOC single point with density of states (12 atoms, 72 k-points, 576-point k-mesh for the density of states): 53 s on 16 vCPUs (Intel Xeon).", "Together these used 70 vCPU-minutes."]}}